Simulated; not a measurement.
{"formula": "Y8RuAg2", "space_group": "C2/m", "property": "relaxed structure and formation energy", "method": {"name": "r²SCAN", "program": "dft", "known_error": "On alloys and other crystals with few anions or none in our tests, it missed measured formation enthalpies by 0.05 eV per atom and volumes by 1.5% on average. Its competing phases and elements may have used any of our builds. Put on one zero, their energies agreed within 0.13 meV per atom in nine of ten, but about one magnetic run in fifty ended in another state."}, "notes": ["A learned potential took the relaxation's first steps, and DFT finished it. No distortion of lower symmetry was looked for, except any that an order of spins or orbitals brings, so the crystal may be unstable against one.", "The hull is built from a list of measured and predicted phases of these elements, in the same method. Most of those were relaxed by a learned potential and then loosely by DFT, which in a few left the potential's cell as it was.", "In our tests the cohesive energies of 22 transition metals missed by 0.4 eV per atom on average, and a compound carries its elements' errors in proportion.", "The states at the Fermi level are averaged over about 0.1 eV.", "A label such as Y1 counts that element's sites, in the structure's order.", "The formation energy is relative to hcp Y (ferromagnetic in r²SCAN, unlike the real metal; the moments lower that metal by about 40 meV per Y atom), hcp Ru and fcc Ag.", "Our list of phases has no other structure of this formula, so none was compared."], "caution": "Some of these results are doubtful; see the notes after them.", "structure": {"cell": {"a": 17.446, "b": 5.262, "c": 6.834, "beta": 108.13}, "sites": [["Y", "4i", 0.0897, 0, 0.4295], ["Y", "4i", 0.1604, 0, 0.9678], ["Y", "4i", 0.3022, 0, 0.6928], ["Y", "4i", 0.4713, 0, 0.2055], ["Ru", "2a", 0, 0, 0], ["Ag", "4i", 0.3163, 0, 0.2857]], "relaxed_in": "r²SCAN", "before_relaxation": {"source": "a calculated one from the Alexandria database", "space_group": "C2/m", "cell": {"a": 17.451, "b": 5.249, "c": 6.872, "beta": 108.01}, "sites": [["Y", "4i", 0.0903, 0, 0.4309], ["Y", "4i", 0.1598, 0, 0.9676], ["Y", "4i", 0.3021, 0, 0.6951], ["Y", "4i", 0.4723, 0, 0.2062], ["Ru", "2a", 0, 0, 0], ["Ag", "4i", 0.3164, 0, 0.287]]}}, "values": {"formation_energy_eV_per_atom": -0.198, "energy_above_hull_meV_per_atom": 44, "cohesive_energy_eV_per_atom": 4.29, "band_gap_eV": 0.0, "states_at_fermi_level_per_eV_per_atom": 0.67, "unenhanced_sommerfeld_coefficient_mJ_per_K2_per_mol_of_atoms": 1.57, "density_g_per_cm3": 5.73, "volume_Å3_per_atom": 27.1, "magnetic_order": "ferromagnetic", "kind_of_order_is_decided_in_this_method": false, "net_moment_μB_per_formula_unit": 0.46, "dimensions_of_bonding": 3, "is_polar": false, "nearest_neighbours_Å": {"Y–Ru": 2.86, "Y–Ag": 2.87}, "neighbours": {"Y1": "1 Ru at 2.86 Å, 2 Ag at 3.38 Å and 7 Y at 3.40 to 3.58 Å", "Y2": "1 Ru at 2.87 Å, 3 Ag (1 at 2.91 and 2 at 3.25 Å) and 6 Y at 3.43 to 3.54 Å", "Y3": "3 Ag (1 at 2.87 and 2 at 3.38 Å) and 10 Y at 3.43 to 3.81 Å", "Y4": "1 Ag at 2.92 Å, 2 Ru at 3.10 Å and 8 Y at 3.26 to 3.83 Å", "Ru": "8 Y (2 at 2.86, 2 at 2.87 and 4 at 3.10 Å) [cube]", "Ag": "9 Y at 2.87 to 3.38 Å"}, "lowest_mixture_of_other_formulas": [{"formula": "Y10RuAg3", "space_group": "P6_3/mmc", "share_of_atoms": 0.849, "formation_energy_eV_per_atom": -0.243, "structure_is_by_analogy": true}, {"formula": "Y3Ru", "space_group": "Pnma", "share_of_atoms": 0.121, "formation_energy_eV_per_atom": -0.293, "structure_is_from": "the Materials Project"}, {"formula": "Y", "share_of_atoms": 0.03}], "energy_above_that_mixture_meV_per_atom": 44}, "notes_on_the_results": {"notes": ["The magnetic order is undecided, since a rougher run with opposed spins, which are slight within the atomic spheres, ended near or below parallel spins and wasn't followed up. DFT often gives a metal weak moments that the real one lacks, so this one's may not be real."]}, "run_times": {"relaxation_and_ground_state": ["The learned potential PET-MAD, first guess at the structure, which DFT may not use (11 atoms): 19 s on 4 vCPUs (AMD EPYC).", "r²SCAN single point, 2 runs (11 atoms): 18 s (135 k-points, light settings) and 25 s (36 k-points, spin-polarised) on 4 vCPUs (AMD EPYC).", "r²SCAN single point, 12 runs: from 13 s (11 atoms, 120 k-points, spin-polarised, light settings) to 82 s (22 atoms, 64 k-points, spin-polarised, light settings) on 16 vCPUs (AMD EPYC), summing to 6.4 min.", "r²SCAN relaxation, 2 runs (11 atoms, 144 k-points): 16 s (4 steps) and 37 s (spin-polarised, 5 steps) on 16 vCPUs (AMD EPYC).", "r²SCAN single point with band energies (11 atoms, 320 k-points, bands at 233 k-points, spin-polarised): 61 s on 16 vCPUs (AMD EPYC).", "Together these used 2.3 vCPU-hours."]}}